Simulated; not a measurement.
{"material": "amorphous Si₆₀Bi₂₅Hf₁₅ oxide", "family": "optical oxide films and glasses", "design": {"base": "Si", "second": "Bi", "second_percent": 25, "third": "Hf", "third_percent": 15, "fourth": null, "fourth_percent": 0}, "nominal_atomic_percent": {"Bi": 8.7, "Hf": 5.22, "O": 65.22, "Si": 20.87}, "method": "One cell of this glass, which learned potentials quenched from the melt and DFT then relaxed. One cell's values scatter about the glass's. Springs kept the hot anions from pairing. So fast a quench leaves more disorder than a real glass has, and the composition may really crystallise or unmix. VASP then calculated the cells in r²SCAN+rVV10 at one k-point, without spin. A cell counts as relaxed if no force is over 0.15 eV/Å. A learned potential proposes how the ions follow a strain or a field, and directions in which it slides are pinned. That can leave one cell's modulus a fifth too high. The moduli are Voigt's averages, an upper bound. Neighbours are counted within 1.32 times the cation's usual distance to its three nearest anions, and their means are over the cations. The mean bond length averages each kind of bond's median. The formation energy is from the elements' crystals and molecules, whose runs had their own cutoff and k-meshes, with no correction. The electrons' responses are plain r²SCAN's. ε∞ and the Born charges are from our DFT code, by perturbation theory on a 3×3×3 mesh, and the ions' part of κ from its r²SCAN+rVV10 forces at one k-point. For the charges and the ions' part, our DFT code first relaxed each cell's atoms and volume again, in r²SCAN+rVV10. ε∞, the other values and any relaxed structure shown are of the cells as VASP had relaxed them. The spectrum is VASP's, of independent electrons on a 2×2×2 mesh, with the empty bands raised by HSE06's shift. Tauc's line is fitted where α is 30,000 to 200,000 per cm, and no gap is given where it ends well below the cells' lowest transitions. The index is at 633 nm, from our DFT code's ε∞, with that spectrum's dispersion.", "check_against_measurements": {"summary": "Against measurements on dense films and bulk glasses of oxides and oxynitrides, this method's mean error, and its root-mean-square error in a change, were: density 1% low and 5% (45 cases); Young's modulus 18% low and 21% (29 cases); index 1% high and 3% (34 cases); dielectric constant κ 3% low and 37% (76 cases); Tauc gap 13% low and 23% (31 cases, and 1 with no value). Over amorphous materials of all sorts, they were 1% high and 2% for 50 bond lengths, and 1% high and 13% for 53 coordination numbers. No formation energy or thermal conductivity was compared. Those cases had ε∞, the Born charges and the forces from VASP, so the index and κ with our DFT code's haven't been compared with measurements.", "properties": {"density": {"bar": "met", "least_change_taken_as_resolved": "12%"}, "Young's modulus": {"bar": "missed, with an error in a change of 21% (23% among films), against a bar of 11% and 64% for predicting no change", "least_change_taken_as_resolved": "26%"}, "refractive index": {"bar": "missed, with an error in a change of 4.1% among films, against a bar of 3.5% and 19% for predicting no change", "least_change_taken_as_resolved": "7%"}, "dielectric constant κ": {"bar": "missed, with an error in a change of 37% (45% among films), against a bar of 15% and 90% for predicting no change", "least_change_taken_as_resolved": "57%"}, "Tauc gap": {"bar": "missed, with an error in a change of 23%, against a bar of 9% and 39% for predicting no change", "least_change_taken_as_resolved": "26%"}, "mean bond length": {"bar": "missed, with an error in a change of 2.7% among films, against a bar of 2% and 22% for predicting no change", "least_change_taken_as_resolved": "4%"}, "mean coordination number": {"bar": "missed, with an error in a change of 13% (15% among films), against a bar of 10% and 69% for predicting no change", "least_change_taken_as_resolved": "17%"}}}, "atoms_in_the_cell": {"Bi": 10, "Hf": 5, "O": 67, "Si": 21}, "density_g_per_cm3": 5.055, "youngs_modulus_gpa": 63.059, "mean_coordination": 4.583, "mean_bond_length_angstrom": 1.906, "formation_energy_ev_per_atom": -2.668, "static_dielectric_constant": 10.408, "refractive_index": 1.808, "tauc_gap_ev": 4.489, "bulk_modulus_gpa": 43.739, "shear_modulus_gpa": 25.029, "electronic_dielectric_constant": 3.169, "hse06_gap_between_levels_at_gamma_ev": 4.131, "failures": [], "structure_from_the_learned_potential": {"cubic_cell_side_angstrom": 11.602, "positions_angstrom": {"Bi": [[3.054, 7.113, 4.203], [3.783, 5.997, 0.109], [3.855, 2.165, 2.4], [10.078, 3.792, 6.158], [2.398, 4.522, 7.439], [1.453, 10.933, 2.48], [11.124, 4.787, 3.156], [5.535, 0.261, 7.849], [10.667, 1.175, 0.163], [11.289, 6.635, 8.407]], "Hf": [[9.724, 7.632, 5.456], [7.904, 5.944, 8.438], [5.902, 5.759, 2.419], [0.301, 9.712, 10.723], [7.108, 2.452, 10.653]], "O": [[10.864, 8.445, 4.025], [7.653, 11.519, 2.027], [5.393, 5.923, 4.702], [2.795, 0.263, 0.932], [5.783, 5.672, 0.445], [2.188, 8.937, 10.741], [8.158, 8.74, 5.488], [6.912, 6.556, 6.852], [6.563, 10.359, 6.888], [7.62, 4.784, 2.83], [2.204, 8.101, 6.028], [10.408, 5.36, 0.207], [11.048, 10.96, 6.189], [9.303, 10.645, 8.129], [6.769, 10.48, 4.217], [5.311, 2.845, 9.966], [11.393, 7.211, 1.693], [10.548, 2.973, 10.584], [7.212, 7.377, 9.678], [4.005, 0.311, 6.453], [1.045, 6.482, 3.732], [4.161, 2.521, 4.765], [0.033, 10.335, 1.025], [9.448, 6.408, 7.189], [7.384, 4.049, 7.954], [9.585, 3.31, 3.798], [3.852, 6.373, 2.155], [3.656, 3.818, 0.346], [9.272, 11.343, 4.203], [6.966, 8.837, 0.402], [8.617, 1.908, 0.671], [10.698, 8.547, 6.938], [3.338, 8.951, 8.343], [3.565, 10.997, 10.067], [11.498, 0.987, 4.115], [7.871, 0.951, 9.571], [6.167, 1.798, 0.75], [3.053, 4.973, 5.085], [5.225, 4.063, 6.356], [4.93, 4.088, 3.239], [8.595, 9.311, 2.574], [10.814, 7.922, 10.852], [7.581, 3.68, 5.335], [0.317, 3.59, 4.844], [1.72, 2.474, 2.932], [2.13, 6.552, 8.165], [2.91, 1.861, 10.363], [8.861, 7.236, 1.028], [1.924, 1.64, 5.575], [3.173, 4.352, 9.473], [6.551, 1.775, 6.858], [4.992, 8.786, 10.33], [8.113, 4.148, 10.774], [1.005, 0.116, 10.588], [4.328, 6.832, 6.998], [3.449, 0.339, 3.774], [5.581, 8.407, 5.399], [9.868, 1.661, 6.108], [9.838, 11.134, 10.633], [0.139, 9.926, 8.74], [6.746, 7.526, 2.665], [7.38, 10.037, 9.8], [9.749, 5.299, 9.35], [7.293, 2.191, 3.139], [10.098, 5.771, 4.673], [1.69, 8.797, 2.845], [0.254, 4.765, 7.489]], "Si": [[3.446, 1.108, 5.209], [9.724, 4.361, 10.684], [3.518, 9.373, 9.899], [3.788, 3.212, 10.423], [7.431, 1.46, 1.709], [4.513, 4.248, 4.844], [10.719, 10.077, 7.513], [6.748, 9.536, 5.537], [7.764, 8.245, 1.674], [8.6, 11.088, 9.526], [2.563, 0.394, 10.914], [10.341, 6.988, 0.482], [7.982, 3.535, 3.742], [1.003, 2.182, 4.357], [6.652, 8.707, 10.424], [2.978, 7.71, 7.357], [10.353, 0.446, 5.198], [0.387, 7.845, 3.07], [8.103, 10.659, 3.319], [6.655, 3.349, 6.674], [5.62, 6.9, 6.01]]}}, "structure_relaxed_by_dft": {"cubic_cell_side_angstrom": 11.512, "positions_angstrom": {"Bi": [[3.047, 7.082, 4.148], [3.665, 5.946, 0.036], [3.863, 2.16, 2.325], [9.995, 3.851, 6.127], [2.407, 4.48, 7.349], [1.455, 10.883, 2.554], [11.037, 4.743, 3.068], [5.464, 0.282, 7.872], [10.623, 1.11, 0.19], [11.242, 6.648, 8.336]], "Hf": [[9.631, 7.579, 5.388], [7.864, 5.851, 8.405], [5.809, 5.699, 2.327], [0.247, 9.632, 10.671], [7.095, 2.418, 10.536]], "O": [[10.787, 8.435, 3.985], [7.609, 11.4, 2.007], [5.341, 5.83, 4.662], [2.72, 0.345, 0.93], [5.705, 5.664, 0.344], [2.146, 8.846, 10.699], [8.102, 8.728, 5.499], [6.875, 6.448, 6.803], [6.441, 10.229, 6.934], [7.52, 4.728, 2.752], [2.24, 8.156, 5.954], [10.348, 5.31, 0.205], [11.044, 10.89, 6.129], [9.267, 10.499, 8.027], [6.693, 10.458, 4.245], [5.285, 2.771, 9.841], [11.327, 7.171, 1.663], [10.491, 2.921, 10.494], [7.166, 7.286, 9.626], [3.921, 0.293, 6.468], [1.016, 6.431, 3.733], [4.204, 2.454, 4.725], [0.0, 10.314, 1.04], [9.377, 6.377, 7.129], [7.361, 3.95, 7.905], [9.511, 3.249, 3.696], [3.773, 6.314, 2.12], [3.646, 3.718, 0.385], [9.213, 11.292, 4.198], [6.953, 8.784, 0.42], [8.524, 1.897, 0.641], [10.71, 8.451, 6.834], [3.334, 8.902, 8.301], [3.529, 10.918, 10.029], [11.447, 1.019, 4.076], [7.84, 0.92, 9.439], [6.079, 1.742, 0.698], [3.01, 4.901, 5.093], [5.174, 4.005, 6.346], [4.829, 4.058, 3.178], [8.514, 9.209, 2.642], [10.632, 7.885, 10.772], [7.505, 3.653, 5.265], [0.309, 3.634, 4.795], [1.732, 2.53, 2.895], [2.1, 6.528, 8.064], [2.848, 1.875, 10.202], [8.769, 7.116, 1.123], [1.932, 1.735, 5.564], [3.236, 4.422, 9.465], [6.51, 1.698, 6.75], [4.94, 8.684, 10.309], [8.055, 4.146, 10.664], [0.947, 0.143, 10.488], [4.291, 6.759, 6.95], [3.343, 0.286, 3.782], [5.543, 8.317, 5.349], [9.85, 1.688, 6.11], [9.778, 10.977, 10.537], [0.198, 9.808, 8.674], [6.608, 7.471, 2.671], [7.312, 9.938, 9.704], [9.725, 5.233, 9.244], [7.175, 2.153, 3.098], [9.942, 5.734, 4.574], [1.728, 8.717, 2.819], [0.259, 4.785, 7.343]], "Si": [[3.417, 1.09, 5.197], [9.68, 4.31, 10.586], [3.479, 9.291, 9.865], [3.785, 3.183, 10.339], [7.341, 1.42, 1.671], [4.479, 4.186, 4.814], [10.71, 9.98, 7.428], [6.667, 9.481, 5.548], [7.682, 8.167, 1.719], [8.554, 10.955, 9.415], [2.508, 0.429, 10.819], [10.227, 6.928, 0.499], [7.91, 3.489, 3.675], [1.02, 2.24, 4.324], [6.601, 8.617, 10.365], [2.97, 7.692, 7.284], [10.308, 0.482, 5.178], [0.396, 7.8, 3.049], [8.035, 10.59, 3.341], [6.614, 3.28, 6.614], [5.589, 6.811, 5.964]]}}, "run_times": ["r²SCAN response to a field in our DFT code, 8 runs (98 to 103 atoms): 34 to 45 s each on one H100.", "r²SCAN+rVV10 relaxation in our DFT code, 4 runs (98 to 103 atoms): 50 to 147 s each on 8 vCPUs (AMD EPYC, Intel Xeon).", "r²SCAN+rVV10 force constants in our DFT code, along moves proposed by the learned potential PET-MAD-S 1.6, 4 runs (98 to 103 atoms): 140 to 229 s each on 8 vCPUs (AMD EPYC)."]}